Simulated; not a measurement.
{"formula": "HfPd2Pt", "space_group": "Cmcm", "property": "orbital make-up of the electronic states", "method": {"name": "r²SCAN, with Löwdin's projections of the states", "program": "our DFT code", "known_error": "In our tests on 61 crystals, our DFT code and VASP agreed within 0.05 eV on a centre and 1 point on a share nine times in ten, but another choice of orbitals often changes a share by 10 to 60% of itself, and typically moves a centre by 0.1 eV, or by 0.3 for an early metal's d and 0.7 for a metal's p."}, "notes": ["Our DFT code projects the states on free atoms' orbitals, made orthogonal by Löwdin's method, and our own script averages over energy, so counts and shares are approximate.", "A shell's centre is the mean energy of the middle 80% of its filled states, over all its element's atoms, and its marks are the means around their 10% and 90% points. Its count includes its share of the bonds, so a formally empty shell has one too.", "Energies are from the Fermi level, and states are counted down to −12 eV, or −17 for Hf 5d. A shell may have gaps between its marks, so its centre is a mean and needn't be a level. Weight in a distant band can pull a mark far out, and the centre too.", "Densities of states are of both spins, and are converged to about 5%, except beside narrow peaks and in dips. Those at the Fermi level are averaged over about 0.1 eV, so beside a steep edge they take in its tail.", "The rest of the states lies in shells that aren't named, such as most elements' outer s, or in no orbital, as between the atoms. Most metals' empty p shells aren't projected on, so their neighbours' counts and shares take in part of that weight.", "These states are calculated without spin–orbit coupling, which would split Hf 5d and Pt 5d."], "values": {"filled_shells": {"Hf 5d": {"electrons_per_atom": 2.8, "centre_eV": -3.41, "lower_mark_eV": -5.8, "upper_mark_eV": -0.7}, "Pd 4d": {"electrons_per_atom": 9.2, "centre_eV": -3.39, "lower_mark_eV": -5.4, "upper_mark_eV": -1.5}, "Pt 5d": {"electrons_per_atom": 9.0, "centre_eV": -3.63, "lower_mark_eV": -5.5, "upper_mark_eV": -1.5}}, "states_at_the_fermi_level_per_eV_per_atom": 0.25, "mean_states_per_eV_per_atom_in_ranges_from_the_fermi_level": {"−1.5 to 0 eV": 0.66, "−0.3 to 0 eV": 0.24, "0 to 0.3 eV": 0.26, "0 to 1.5 eV": 0.4}, "shares_at_the_fermi_level_percent": {"Pd 4d": 28, "Hf 5d": 21, "Pt 5d": 12, "the rest": 39}, "states_at_the_fermi_level_per_eV_per_atom_of_its_element": {"Hf 5d": 0.21, "Pd 4d": 0.14, "Pt 5d": 0.12}}, "structure": {"cell": {"a": 5.612, "b": 9.801, "c": 4.626}, "sites": [["Hf", "4c", 0, 0.17, 0.25], ["Pd", "8g", 0.2479, 0.4201, 0.25], ["Pt", "4c", 0, 0.6665, 0.25]], "relaxed_in": "r²SCAN", "starting_structure": "a calculated one from the Alexandria database"}, "ground_state": {"method": "r²SCAN", "program": "our DFT code", "energy_above_hull_meV_per_atom": 16, "magnetic_order": "none"}, "notes_on_the_results": {"notes": ["Within 1.5 eV of the Fermi level the density of states, per eV and atom and averaged over about 0.1 eV, is highest (1.17) at −0.90 eV. Within 1.5 eV of the Fermi level it is lowest (0.22) at −0.15 eV.", "The remaining notes are on the crystal's structure and ground state.", "The crystal lies 16 meV per atom above another structure of this formula, one from Alexandria in space group P4/mmm."]}, "run_times": {"this_property": ["Our DFT code, r²SCAN single point with density of states (8 atoms, 392 k-points, 14×14×14 k-mesh for the density of states): 53 s on 16 vCPUs (Intel Xeon)."]}}